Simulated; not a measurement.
{"formula": "Rh3H8", "space_group": "Pm-3m", "property": "relaxed structure and formation energy", "method": {"name": "r²SCAN", "program": "dft", "known_error": "On compounds other than oxides and halides in our tests, it missed measured formation enthalpies by 0.06 eV per atom and volumes by 1.6% on average. Its competing phases and elements may have used any of our builds. Put on one zero, their energies agreed within 0.13 meV per atom in nine of ten, but about one magnetic run in fifty ended in another state."}, "notes": ["A learned potential took the relaxation's first steps, and DFT finished it. No distortion of lower symmetry was looked for, except any that an order of spins or orbitals brings, so the crystal may be unstable against one.", "The hull is built from a list of measured and predicted phases of these elements, in the same method. Most of those were relaxed by a learned potential and then loosely by DFT, which in a few left the potential's cell as it was.", "In our tests the cohesive energies of 22 transition metals missed by 0.4 eV per atom on average, and a compound carries its elements' errors in proportion.", "The states at the Fermi level are averaged over about 0.1 eV.", "The formation energy leaves out zero-point energy, which matters with so much hydrogen.", "The formation energy is relative to fcc Rh and H₂ molecules."], "caution": "Some of these results are doubtful; see the notes after them.", "structure": {"cell": {"a": 4.198}, "sites": [["Rh", "3c", 0, 0.5, 0.5], ["H", "8g", 0.2514, 0.2514, 0.2514]], "relaxed_in": "r²SCAN", "before_relaxation": {"source": "a calculated one, made by putting other elements into a structure from the Materials Project or the Crystallography Open Database and relaxing it with the learned potential PET-OMat", "space_group": "Pm-3m", "cell": {"a": 4.226}, "sites": [["Rh", "3c", 0, 0.5, 0.5], ["H", "8g", 0.2512, 0.2512, 0.2512]]}}, "values": {"formation_energy_eV_per_atom": -0.023, "energy_above_hull_meV_per_atom": 8, "cohesive_energy_eV_per_atom": 3.21, "band_gap_eV": 0.0, "states_at_fermi_level_per_eV_per_atom": 0.29, "unenhanced_sommerfeld_coefficient_mJ_per_K2_per_mol_of_atoms": 0.67, "density_g_per_cm3": 7.11, "volume_Å3_per_atom": 6.73, "magnetic_order": "none", "dimensions_of_bonding": 3, "is_polar": false, "nearest_neighbours_Å": {"Rh–H": 1.81}, "neighbours": {"Rh": "8 H at 1.81 Å and 8 Rh at 2.97 Å [RhH₈ cube]", "H": "3 Rh at 1.81 Å"}, "lowest_mixture_of_other_formulas": [{"formula": "H2", "share_of_atoms": 0.727}, {"formula": "Rh", "share_of_atoms": 0.273}], "energy_above_that_mixture_meV_per_atom": -23}, "notes_on_the_results": {"notes": ["Through its 8 H, Rh shares edges with 8 Rh.", "The crystal lies 8 meV per atom above another structure of this formula, one from our own calculations in space group I4/mmm. That structure has a formation energy of −0.030 eV per atom and 6.7 Å³ per atom, and is listed with 11 atoms in its primitive cell. On its own mesh of k-points, that structure's gap is zero in r²SCAN.", "The relaxed crystal is itself among the listed phases, one from Alexandria.", "No lower state came from starting with parallel or opposed spins."]}, "run_times": {"relaxation_and_ground_state": ["r²SCAN single point, 9 runs: from 4 s (11 atoms, 500 k-points, light settings) to 26 s (22 atoms, 216 k-points, spin-polarised, light settings) on 4 vCPUs (Intel Xeon), summing to 93 s.", "r²SCAN single point (22 atoms, 6×6×6 k-mesh, spin-polarised, light settings): 4 s on 16 vCPUs (AMD EPYC).", "r²SCAN relaxation (11 atoms, 500 k-points, 6 steps): 10 s on 4 vCPUs (Intel Xeon).", "r²SCAN single point with band energies (11 atoms, 686 k-points, bands at 118 k-points): 10 s on 4 vCPUs (Intel Xeon).", "Together these used 8.6 vCPU-minutes."]}}